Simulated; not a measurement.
{"formula": "CaSnO3", "space_group": "R-3", "property": "point defect", "of": {"defect": "Sb on Sn's site"}, "method": {"name": "HSE06 supercell at one k-point, with the atoms held where r²SCAN left them after a search in PBEsol, and corrected for its size", "program": "VASP 6.6.1, with our DFT code for the band gap and the permittivities, and pydefect 0.10.1 for the correction", "known_error": "Twenty donors' levels were 0.13 eV from measured ones on average, but the eight deeper than 0.1 eV were 0.3 off and the worst 1.2."}, "notes": ["Charges from +1 to −1 were calculated, in a supercell of 60 atoms whose images lie 9.8 Å apart. There, at one mean-value k-point, away from Γ, VASP relaxed nine defect structures with PBEsol, and then, with r²SCAN, the best at each charge that the defect held. A relaxation stops, often at its first step in the second functional, once it is predicted to gain under 4 meV more in the first or 8 meV in the second, and that gain is counted. One that runs out of steps may have up to 50 meV left. The size correction (after Kumagai and Oba) uses a static permittivity of 10.1.", "VASP then ran HSE06 on three of the defect's structures and on the perfect cell, with the atoms held. Those are the states that were stable in r²SCAN or might become so, and the hybrid hasn't tested any other charge. The valence-band top is the perfect cell's highest level, moved by r²SCAN's step from its k-point to the true top, and the gap of 4.8 eV is HSE06's by our DFT code. These values leave out spin–orbit coupling, which hardly changes the ground state's gap.", "Only the nearest neighbours are listed, so longer bonds may be left out.", "The remaining notes are on the crystal's structure and ground state.", "A real form can lie above another if it is made at high pressure or temperature. DFT can also misrank two forms, as r²SCAN puts rutile above anatase, and hcp Co above bcc.", "The gap in r²SCAN is typically 20 to 30% too narrow, by our tests."], "caution": "Some of these results are doubtful; see the notes after them.", "values": {"host_band_gap_eV": 4.79, "stable_charges": null, "transition_levels": [{"charges": "+1/-1", "above_valence_band_eV": null, "below_conduction_band_eV": null}]}, "structure": {"cell": {"a": 5.502, "c": 15.3}, "sites": [["Ca", "6c", 0, 0, 0.1376], ["Sn", "6c", 0, 0, 0.3456], ["O", "18f", 0.0195, 0.3885, 0.924]], "relaxed_in": "r²SCAN", "starting_structure": "a measured one from the Crystallography Open Database"}, "ground_state": {"method": "r²SCAN", "program": "our DFT code", "energy_above_hull_meV_per_atom": 13, "magnetic_order": "none"}, "notes_on_the_results": {"notes": ["As the Fermi level rises through the gap, the defect's charge seems to go from +1 to −1. (+1/−1) isn't settled: at a charge of 0, the study in r²SCAN, with self-interaction taken out, traps its electron, and the hybrid binds it less than that study does, and by under 0.6 eV if at all, on a structure from that study. Whatever that state's energy, the charges +1 and −1 cross 4.39 eV above the valence-band top and 0.40 eV below the conduction-band bottom, so the donor level is at least that deep. The charge of −1 may not be stable at all, since the state at a charge of 0 may lie lower.", "Counting from the valence-band top, the study from r²SCAN's energies, in the same gap, has (+1/0) at 3.91 eV; (0/−1) unsettled at 4.78 eV. That study's energy at a charge of 0 isn't plain r²SCAN's, whose self-interaction tends to spread a carrier. The trapped electron's energy is taken from its orbital, as calculated in the same structure without that carrier. Not all of that study's levels are settled.", "At a charge of +1, it has 6 O at 1.99 to 2.04 Å, where Sn had 6 O at 2.06 to 2.12 Å. At a charge of −1, it has 6 O at 2.23 to 2.32 Å, where Sn had 6 O at 2.06 to 2.12 Å.", "With self-interaction taken out, the study in r²SCAN traps an electron 0.89 eV from the conduction-band bottom, at a charge of 0. Methods can differ by half an eV or more on such a carrier, even on one structure.", "These further numbers aren't settled. A state at a charge of 0 isn't counted, since a carrier is bound less than in r²SCAN with its self-interaction taken out. If it is counted, then by HSE06's own states, at +1, 0 and −1, the metastable (+1/0) lies 0.16 eV below the conduction-band bottom.", "HSE06 often makes so wide a gap too narrow, by a few tenths of an eV or, in the widest, by over 2 eV, so levels may lie further from one edge or both than is given, and one just inside the true gap may be missed.", "The remaining notes are on the crystal's structure and ground state.", "The crystal lies 13 meV per atom above another structure of this formula, a measured one (COD 9015404) in space group Pnma."]}, "run_times": {"this_property": ["Our DFT code, HSE06 single point with band energies (10 atoms, 50 k-points, bands at 2 k-points): 24 s on 16 vCPUs (AMD EPYC).", "Our DFT code, r²SCAN single point with band energies (10 atoms, 196 k-points, bands at 4 k-points): 8 s on 4 vCPUs (AMD EPYC).", "Our DFT code, r²SCAN DFPT Γ-point phonons, permittivity and Born charges with their ground state (10 atoms, 4×4×4 k-mesh, further k-points of its own for the field's response): 13 s on 16 vCPUs (AMD EPYC).", "pydefect, finite-size charge corrections, 16 runs: 2 to 3 s each on 4 vCPUs, summing to 34 s.", "Its runs, timed or not, include those on the perfect crystal, and the semilocal search for the defect's structures."]}}